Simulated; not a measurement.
{"formula": "InAlP2", "space_group": "P-4m2", "property": "a dopant's or impurity's charge states, levels and formation energy", "of": {"defect": "interstitial B"}, "series": ["Guests between the atoms in InAlP2 (P-4m2)", "B between the atoms in different crystals"], "results": {"r²SCAN": {"method": {"name": "r²SCAN supercell at one k-point, searched from several starting structures in PBEsol, corrected for its size, and set against HSE06's band edges, with the energies of the states that are stable or nearly so from a larger supercell of 96 atoms", "program": "VASP 6.6.1 for the supercells and the alignment of the band edges, and our DFT code for the host's permittivities, gap in HSE06 and competing phases, with our own scripts for the search, the relaxations and the size correction", "known_error": "As it's run here, against 10 measured levels of interstitials (all in Si or Ge), this method was 0.08 eV off on average, or 7% of the gap (18% at worst), where guessing mid-gap is 27% off. Any that it didn't find in the gap (2) count as at its edge. That passed our mark. The tests of the method as it's run here weren't blind: the calculation, and our rules for which values count, were refined after results on those cases had been seen, though nothing was fitted to them. Formation energies were checked only for 8 interstitial 3d metals in Si, and were 0.43 eV (16%) from measured ones on average, and mostly too low.", "formation_energies": "They are VASP's, all raised by 0.03 eV, which is our DFT code's difference from it on single points at a charge of +1, each with its own elements. That is because VASP's PAW files here are lighter."}, "values": {"host_band_gap_in_HSE06_eV": 2.27, "stable_charges": [3, 1, 0, -1, -2], "further_charges_may_be_stable": true, "transition_levels": [{"charges": "+3/+1", "above_valence_band_eV": 0.45, "below_conduction_band_eV": 1.82}, {"charges": "+1/0", "above_valence_band_eV": 1.45, "below_conduction_band_eV": 0.81}, {"charges": "0/-1", "above_valence_band_eV": 1.78, "below_conduction_band_eV": 0.48}, {"charges": "-1/-2", "above_valence_band_eV": 2.16, "below_conduction_band_eV": 0.1}], "formation_energy_with_fermi_level_at_valence_band_top_eV": {"+3": 1.86, "+2": 2.38, "+1": 2.75, "0": 4.2, "-1": 5.99, "-2": 8.15, "-3": 10.97}, "formation_energy_with_fermi_level_in_mid_gap_eV": 3.89, "growth_for_these_energies": {"favours_the_defect": "most", "chemical_potentials_from_elements_at_0_K_eV": {"B": -0.25}, "in_equilibrium_with": ["the phases into which the crystal would decompose, in its place", "elemental In", "solid B₆P from the Materials Project", "solid InP from the Materials Project"]}, "unpaired_electrons": {"+3": 0, "+1": 0, "0": 1, "-1": 0, "-2": 1}, "capture_of_a_carrier": {"charge_before": 0, "captures": "hole", "zero_phonon_line_eV": 1.45, "relaxation_energy_eV": 0.33, "mean_phonon_energy_meV": 39, "huang_rhys_factor": 8.3, "classical_barrier_to_nonradiative_capture_eV": 0.97, "emission_peak_if_radiative_eV": 1.12, "emission_width_at_300_K_eV": 0.33}}, "bader_charges": {"method": "Bader's partition of r²SCAN's density in our DFT code, on VASP's structures and spins, in units of e. They are usually much smaller than formal charges.", "by_the_cell's_charge": {"+3": {"guest": 0.39, "nearest_neighbours": [{"element": "P", "count": 3, "mean_charge": -1.37, "in_the_perfect_crystal": -1.58}]}, "+1": {"guest": 0.16, "nearest_neighbours": [{"element": "In", "count": 1, "mean_charge": 0.81, "in_the_perfect_crystal": 0.97}, {"element": "P", "count": 2, "mean_charge": -1.34, "in_the_perfect_crystal": -1.59}]}, "0": {"guest": 0.25, "nearest_neighbours": [{"element": "In", "count": 1, "mean_charge": 0.78, "in_the_perfect_crystal": 0.97}, {"element": "P", "count": 2, "mean_charge": -1.57, "in_the_perfect_crystal": -1.59}]}, "−1": {"guest": 0.04, "nearest_neighbours": [{"element": "In", "count": 1, "mean_charge": 0.75, "in_the_perfect_crystal": 0.97}, {"element": "P", "count": 2, "mean_charge": -1.56, "in_the_perfect_crystal": -1.59}]}, "−2": {"guest": -0.73, "nearest_neighbours": [{"element": "In", "count": 2, "mean_charge": 0.84, "in_the_perfect_crystal": 0.97}, {"element": "Al", "count": 1, "mean_charge": 2.2, "in_the_perfect_crystal": 2.2}, {"element": "P", "count": 1, "mean_charge": -1.45, "in_the_perfect_crystal": -1.58}]}}}, "second_code": {"method": "Our DFT code repeated the stable states in r²SCAN as single points on VASP's structures and spins, with its own PAW files and its own energies of the elements. It then searched each for a lower electronic state, with the spin free and the atoms held. The structures, the band edges, any change in a larger supercell and any hydrogen-like estimate are taken from the first calculation, so those aren't checked.", "levels_above_valence_band": {"(+3/+1)": {"VASP_eV": 0.45, "dft_eV": 0.46, "difference_as_percent_of_the_gap": 0.6}, "(+1/0)": {"VASP_eV": 1.45, "dft_eV": 1.45, "difference_as_percent_of_the_gap": -0.2}, "(0/−1)": {"VASP_eV": 1.78, "dft_eV": 1.76, "difference_as_percent_of_the_gap": -1.1}, "(−1/−2)": {"VASP_eV": 2.16, "dft_eV": 2.16, "difference_as_percent_of_the_gap": 0.0}}, "formation_energy_from_the_elements_in_mid_gap": {"VASP_eV": 3.6, "dft_eV": 3.63, "difference_as_percent": 0.9}, "search_by_charge": {"+3": "It found no state more than 0.05 eV lower.", "+1": "It found no state more than 0.05 eV lower.", "0": "It found no state more than 0.05 eV lower.", "−1": "It found no state more than 0.05 eV lower.", "−2": "It found no state more than 0.05 eV lower."}}, "g0w0": {"method": "Our DFT code ran G₀W₀ from r²SCAN, without spin–orbit coupling, on the host's own cell, with a k-mesh of 4×4×3, and on the defect's closed shells, with the supercell's 48 sites and one k-point. A closed shell's quasiparticle gives the level with the atoms held, and our own code corrects that for the cell's size, taking its charge as a point. VASP's energy of the relaxation that follows is added where an electron leaves, and subtracted where one arrives. A level that takes several electrons at once is the mean of its steps. These levels weren't converged in the cell's size or checked against measurements, and a d or f level can depend strongly on the functional from which G₀W₀ starts.", "host's_gap_eV": 2.49, "levels": {"(+3/+1)": {"r²SCAN's_level_as_percent_of_HSE06's_gap": 20, "G₀W₀'s_level_above_its_valence_band_eV": 0.52, "as_percent_of_its_gap": 21, "steps": [{"from_charge": 3, "to_charge": 2, "G₀W₀'s_level_with_the_atoms_held_eV": 0.76, "r²SCAN's_relaxation_energy_eV": 0.14}, {"from_charge": 1, "to_charge": 2, "G₀W₀'s_level_with_the_atoms_held_eV": -0.03, "r²SCAN's_relaxation_energy_eV": 0.38, "change_in_a_larger_supercell_eV": 0.06}]}, "(+1/0)": {"r²SCAN's_level_as_percent_of_HSE06's_gap": 64, "G₀W₀'s_level_above_its_valence_band_eV": 1.64, "as_percent_of_its_gap": 66, "steps": [{"from_charge": 1, "to_charge": 0, "G₀W₀'s_level_with_the_atoms_held_eV": 1.84, "r²SCAN's_relaxation_energy_eV": 0.19, "change_in_a_larger_supercell_eV": -0.01}]}, "(0/−1)": {"r²SCAN's_level_as_percent_of_HSE06's_gap": 79, "G₀W₀'s_level_above_its_valence_band_eV": 1.85, "as_percent_of_its_gap": 75, "steps": [{"from_charge": -1, "to_charge": 0, "G₀W₀'s_level_with_the_atoms_held_eV": 1.07, "r²SCAN's_relaxation_energy_eV": 0.68, "change_in_a_larger_supercell_eV": 0.11}]}, "(−1/−2)": {"r²SCAN's_level_as_percent_of_HSE06's_gap": 95, "no_value_in_G₀W₀": "Some of the charge went to a band."}}}}, "HSE06": {"method": {"name": "HSE06 supercell at one k-point, with the atoms relaxed from where r²SCAN left them after a search in PBEsol, and corrected for its size, with r²SCAN's changes of energy in a larger supercell of 96 atoms", "program": "Our DFT code, after the semilocal runs in VASP 6.6.1, with our own scripts for the search, the relaxations and the size correction", "known_error": "As it's run here, against 9 measured levels of interstitials (all in Si or Ge), this method was 0.13 eV off on average, or 12% of the gap (28% at worst), where guessing mid-gap is 26% off. Any that it didn't find in the gap (2) count as at its edge. That missed our pass mark, since it lacked over a fifth of the levels. It gave no value for 1 more. The tests of the method as it's run here weren't blind: the calculation, and our rules for which values count, were refined after results on those cases had been seen, though nothing was fitted to them."}, "values": {"host_band_gap_eV": 2.27, "stable_charges": [3, 1, 0, -1, -2], "transition_levels": [{"charges": "+3/+1", "above_valence_band_eV": 0.45, "below_conduction_band_eV": 1.82}, {"charges": "+1/0", "above_valence_band_eV": 1.49, "below_conduction_band_eV": 0.78}, {"charges": "0/-1", "above_valence_band_eV": 1.67, "below_conduction_band_eV": 0.6}, {"charges": "-1/-2", "above_valence_band_eV": 2.26, "below_conduction_band_eV": 0.01}], "capture_of_a_carrier": {"charge_before": 0, "captures": "hole", "zero_phonon_line_eV": 1.49, "relaxation_energy_eV": 0.33, "mean_phonon_energy_meV": 39, "huang_rhys_factor": 8.4, "classical_barrier_to_nonradiative_capture_eV": 1.02, "emission_peak_if_radiative_eV": 1.16, "emission_width_at_300_K_eV": 0.34}}}, "DD-RSH-CAM": {"method": {"name": "DD-RSH-CAM supercell at one k-point, with the atoms relaxed from where r²SCAN left them after a search in PBEsol, and corrected for its size, with r²SCAN's changes of energy in a larger supercell of 96 atoms", "program": "Our DFT code, after the semilocal runs in VASP 6.6.1, with our own scripts for the search, the relaxations and the size correction", "known_error": "As it's run here, against 9 measured levels of interstitials (all in Si or Ge), this method was 0.23 eV off on average, or 20% of the gap (54% at worst), and mostly too high, where guessing mid-gap is 26% off. Any that it didn't find in the gap (2) count as at its edge. That missed our pass mark, since it lacked over a fifth of the levels. It gave no value for 1 more. The tests of the method as it's run here weren't blind: the calculation, and our rules for which values count, were refined after results on those cases had been seen, though nothing was fitted to them."}, "values": {"host_band_gap_eV": 2.38, "stable_charges": [3, 1, 0, -1, -2], "further_charges_may_be_stable": true, "transition_levels": [{"charges": "+3/+1", "above_valence_band_eV": 0.55, "below_conduction_band_eV": 1.83}, {"charges": "+1/0", "above_valence_band_eV": 1.56, "below_conduction_band_eV": 0.81}, {"charges": "0/-1", "above_valence_band_eV": 1.74, "below_conduction_band_eV": 0.63}, {"charges": "-1/-2", "above_valence_band_eV": 2.31, "below_conduction_band_eV": 0.06}], "capture_of_a_carrier": {"charge_before": 0, "captures": "hole", "zero_phonon_line_eV": 1.56, "relaxation_energy_eV": 0.33, "mean_phonon_energy_meV": 39, "huang_rhys_factor": 8.4, "classical_barrier_to_nonradiative_capture_eV": 1.15, "emission_peak_if_radiative_eV": 1.23, "emission_width_at_300_K_eV": 0.33}}}}, "agreement": "The functionals r²SCAN, HSE06 and DD-RSH-CAM agree that this defect can turn positive (a donor level) or negative (an acceptor level), and that it is stable at a charge of +3, +1, 0, −1 and −2. A level counts here however deep it is, and needn't dope the crystal. Further charges may be stable in r²SCAN and DD-RSH-CAM. Of the levels that can be compared, (0/−1) differs most: r²SCAN, HSE06 and DD-RSH-CAM put it 78%, 74% and 73% of the way up their gaps, and differ by 5% of the gap. These results aren't independent: the hybrids start from r²SCAN's structures and spins, or from each other's, and try no other charge, and r²SCAN takes HSE06's band edges.", "formation_energy_from_the_elements_in_mid_gap": {"about": "The guest comes from its element at 0 K, and any atom that it replaces returns to its own, so no compound limits their chemical potentials. The Fermi level is in the middle of HSE06's gap, and each method has its own lowest charge there. The elements have r²SCAN's structures and magnetic orders in each method, but for weak moments and moves worth under 0.05 eV, and any change that r²SCAN found in a larger supercell is added in each. Unless it's noted otherwise, the r²SCAN and rev-vdW-DF2 values are VASP's, shifted by our DFT code's difference from it on single points in r²SCAN. The HSE06 value comes from the same code and supercells as its levels, with no dispersion forces. The rev-vdW-DF2 value comes from single points in VASP on r²SCAN's structures and spins, at each charge within 0.5 eV of the lowest in r²SCAN. HSE06's and rev-vdW-DF2's formation energies haven't been checked against measurements.", "r²SCAN": {"program": "VASP, shifted towards our DFT code", "charge": 1, "energy_eV": 3.63}, "HSE06": {"program": "our DFT code", "charge": 1, "energy_eV": 3.68, "by_charge_with_fermi_level_at_valence_band_top_eV": {"+3": 1.66, "+1": 2.55, "0": 4.04, "−1": 5.7, "−2": 7.96}}, "rev-vdW-DF2": {"program": "VASP, shifted towards our DFT code", "charge": 1, "energy_eV": 3.52}, "agreement": {"on_the_sign": "they agree", "spread_eV": 0.16, "spread_as_percent_of_the_mean_size": 4}}, "explaining_quantities": {"about": "These are for the first supercell, and the charges that came out stable, except those whose energy is only an estimate. Each functional relaxes from the last one's structure, and stops once it's predicted to gain under 8 meV more (16 in r²SCAN, after its first step), so distances may be a few hundredths of an Å off its own minimum, or still the last one's. One k-point can split bonds that should be equal, by as much as 6% for a soft centre in a narrow gap, and so a splitting of that size doesn't show a real distortion. A guest's move off its site may be false too. Orbitals are Kohn–Sham ones at the supercell's one k-point, which misses the band edges, and count from that functional's own valence-band top with no correction for the cell's charge, so they aren't transition levels. The nearest atoms needn't all be bonded.", "host_band_edges_on_r²SCAN's_structure_with_the_mean_potentials_aligned": {"r²SCAN": {"valence_band_top_eV": 0.0, "conduction_band_bottom_eV": 1.92}, "HSE06": {"valence_band_top_eV": -0.27, "conduction_band_bottom_eV": 2.0}}, "host_static_permittivity_in_r²SCAN_principal_values": [10.9, 10.9, 11.0], "r²SCAN": {"moments_and_shares": "within VASP's atomic spheres", "by_charge": {"+3": {"nearest_atoms_Å": {"P": [1.95, 1.97, 1.98], "Al": [2.69]}, "largest_move_of_a_host_atom_Å": 0.32, "the_cell's_moment_μB": 0, "highest_filled_orbital": {"eV": -0.47, "percent_on_the_guest": 0}, "lowest_empty_orbital": {"eV": 1.03, "percent_on_the_guest": 23}}, "+1": {"nearest_atoms_Å": {"P": [1.87, 1.87], "In": [2.17], "Al": [3.36]}, "largest_move_of_a_host_atom_Å": 0.95, "the_cell's_moment_μB": 0, "highest_filled_orbital": {"eV": 0.22, "percent_on_the_guest": 23}, "lowest_empty_orbital": {"eV": 1.52, "percent_on_the_guest": 50}}, "0": {"nearest_atoms_Å": {"P": [1.89, 1.89], "In": [2.15], "Al": [3.12]}, "largest_move_of_a_host_atom_Å": 0.88, "the_cell's_moment_μB": 1, "moment_on_the_guest_μB": 0.27, "highest_filled_orbital": {"eV": 1.13, "percent_on_the_guest": 48}, "lowest_empty_orbital": {"eV": 1.95, "percent_on_the_guest": 6}}, "-1": {"nearest_atoms_Å": {"P": [1.94, 1.94], "In": [2.2, 2.4]}, "largest_move_of_a_host_atom_Å": 1.2, "the_cell's_moment_μB": 0, "highest_filled_orbital": {"eV": 0.67, "percent_on_the_guest": 22}, "lowest_empty_orbital": {"eV": 2.03, "percent_on_the_guest": 3}}, "-2": {"nearest_atoms_Å": {"P": [1.84], "Al": [2.07], "In": [2.21, 2.24]}, "largest_move_of_a_host_atom_Å": 1.31, "the_cell's_moment_μB": 1, "moment_on_the_guest_μB": 0.02, "highest_filled_orbital": {"eV": 1.37, "percent_on_the_guest": 10}, "lowest_empty_orbital": {"eV": 2.1, "percent_on_the_guest": 4}}}}, "HSE06": {"moments_and_shares": "Hirshfeld's and Voronoi's, in our DFT code", "by_charge": {"+3": {"nearest_atoms_Å": {"P": [1.95, 1.96, 1.98], "Al": [2.7]}, "largest_move_of_a_host_atom_Å": 0.32, "the_cell's_moment_μB": 0, "highest_filled_orbital": {"eV": -0.5, "percent_on_the_guest": 0}, "lowest_empty_orbital": {"eV": 1.5, "percent_on_the_guest": 17}}, "+1": {"nearest_atoms_Å": {"P": [1.88, 1.88], "In": [2.16], "Al": [3.37]}, "largest_move_of_a_host_atom_Å": 0.95, "the_cell's_moment_μB": 0, "highest_filled_orbital": {"eV": 0.17, "percent_on_the_guest": 22}, "lowest_empty_orbital": {"eV": 1.97, "percent_on_the_guest": 40}}, "0": {"nearest_atoms_Å": {"P": [1.89, 1.89], "In": [2.14], "Al": [3.13]}, "largest_move_of_a_host_atom_Å": 0.87, "the_cell's_moment_μB": 1, "moment_on_the_guest_μB": 0.38, "highest_filled_orbital": {"eV": 1.22, "percent_on_the_guest": 39}, "lowest_empty_orbital": {"eV": 2.35, "percent_on_the_guest": 6}}, "-1": {"nearest_atoms_Å": {"P": [1.94, 1.94], "In": [2.19, 2.38]}, "largest_move_of_a_host_atom_Å": 1.22, "the_cell's_moment_μB": 0, "highest_filled_orbital": {"eV": 0.65, "percent_on_the_guest": 22}, "lowest_empty_orbital": {"eV": 2.44, "percent_on_the_guest": 3}}, "-2": {"nearest_atoms_Å": {"P": [1.84], "Al": [2.07], "In": [2.21, 2.23]}, "largest_move_of_a_host_atom_Å": 1.31, "the_cell's_moment_μB": 1, "moment_on_the_guest_μB": 0.06, "highest_filled_orbital": {"eV": 1.42, "percent_on_the_guest": 12}, "lowest_empty_orbital": {"eV": 2.5, "percent_on_the_guest": 5}}}}, "DD-RSH-CAM": {"moments_and_shares": "Hirshfeld's and Voronoi's, in our DFT code", "by_charge": {"+3": {"nearest_atoms_Å": {"P": [1.95, 1.96, 1.97], "Al": [2.7]}, "largest_move_of_a_host_atom_Å": 0.32, "the_cell's_moment_μB": 0, "highest_filled_orbital": {"eV": -0.5, "percent_on_the_guest": 0}, "lowest_empty_orbital": {"eV": 1.63, "percent_on_the_guest": 16}}, "+1": {"nearest_atoms_Å": {"P": [1.88, 1.88], "In": [2.17], "Al": [3.37]}, "largest_move_of_a_host_atom_Å": 0.95, "the_cell's_moment_μB": 0, "highest_filled_orbital": {"eV": 0.19, "percent_on_the_guest": 22}, "lowest_empty_orbital": {"eV": 2.12, "percent_on_the_guest": 39}}, "0": {"nearest_atoms_Å": {"P": [1.89, 1.89], "In": [2.15], "Al": [3.13]}, "largest_move_of_a_host_atom_Å": 0.88, "the_cell's_moment_μB": 1, "moment_on_the_guest_μB": 0.37, "highest_filled_orbital": {"eV": 1.22, "percent_on_the_guest": 38}, "lowest_empty_orbital": {"eV": 2.47, "percent_on_the_guest": 7}}, "-1": {"nearest_atoms_Å": {"P": [1.94, 1.94], "In": [2.2, 2.39]}, "largest_move_of_a_host_atom_Å": 1.21, "the_cell's_moment_μB": 0, "highest_filled_orbital": {"eV": 0.68, "percent_on_the_guest": 22}, "lowest_empty_orbital": {"eV": 2.57, "percent_on_the_guest": 3}}, "-2": {"nearest_atoms_Å": {"P": [1.84], "Al": [2.07], "In": [2.21, 2.24]}, "largest_move_of_a_host_atom_Å": 1.31, "the_cell's_moment_μB": 1, "moment_on_the_guest_μB": 0.06, "highest_filled_orbital": {"eV": 1.43, "percent_on_the_guest": 12}, "lowest_empty_orbital": {"eV": 2.63, "percent_on_the_guest": 4}}}}}, "structure": {"host": {"relaxed_in": "r²SCAN", "relaxed_by": "our DFT code", "cell": {"a": 4.016, "c": 5.694}, "sites": [["In", "1a", 0, 0, 0], ["Al", "1c", 0.5, 0.5, 0.5], ["P", "2g", 0, 0.5, 0.2724]], "starting_structure": "a calculated one, made by putting other elements into a structure from the Materials Project or the Crystallography Open Database and relaxing it with the learned potential PET-OMat"}, "defect_in_r²SCAN": {"supercell_vectors_Å": [[-4.016, -8.033, -5.694], [4.016, -8.033, 5.694], [-8.033, 4.016, 5.694]], "the_16_nearest_atoms_from_the_guest_by_charge_Å": {"+3": [["P", 0.0, 1.25, -1.5], ["P", -1.74, -0.52, 0.76], ["P", 1.75, -0.52, 0.77], ["Al", 2.16, 1.56, -0.41], ["Al", -2.16, 1.57, -0.39], ["In", -0.02, -0.59, 2.78], ["P", 0.02, -2.7, -1.76], ["Al", -1.97, -2.66, -0.47], ["Al", 1.98, -2.66, -0.46], ["In", -0.01, -0.71, -3.3], ["P", -2.0, 3.47, 0.96], ["P", 2.03, 3.48, 0.91], ["In", 0.03, 3.44, 2.46], ["P", -0.01, 1.5, 4.09], ["P", -4.07, 1.44, -1.72], ["P", 4.09, 1.46, -1.71]], "+1": [["P", 0.02, 1.79, 0.56], ["P", 0.0, -1.78, 0.57], ["In", -0.03, -0.03, -2.17], ["Al", -2.07, 1.98, 1.76], ["Al", -2.09, -1.99, 1.77], ["Al", 2.08, -2.0, 1.79], ["Al", 2.1, 2.01, 1.78], ["P", 2.05, 0.01, 3.02], ["P", -2.06, 0.0, 3.04], ["P", 2.23, -0.03, -3.06], ["P", -2.25, -0.04, -3.13], ["In", 0.0, 3.76, -1.22], ["In", -0.03, -3.78, -1.2], ["In", 3.98, 0.0, -1.18], ["In", -3.97, -0.06, -1.26], ["P", -3.93, 1.94, 0.26]], "0": [["P", 0.32, 1.78, 0.52], ["P", 0.32, -1.79, 0.52], ["In", 0.13, -0.02, -2.15], ["Al", -1.75, -1.98, 1.65], ["Al", -1.75, 2.0, 1.66], ["P", -1.76, 0.01, 2.94], ["Al", 2.37, -2.03, 1.71], ["Al", 2.38, 2.03, 1.7], ["P", 2.34, 0.0, 2.93], ["P", -2.02, -0.04, -3.28], ["In", -3.65, -0.04, -1.32], ["P", 2.41, -0.03, -3.07], ["In", 0.29, 3.72, -1.25], ["In", 0.27, -3.75, -1.24], ["P", -3.65, 1.96, 0.21], ["P", -3.71, -2.0, 0.29]], "-1": [["P", -0.54, -1.76, 0.6], ["P", -0.54, 1.76, 0.62], ["In", -0.65, -0.04, -2.1], ["In", 2.3, -0.02, -0.67], ["Al", 1.46, 2.09, 1.83], ["Al", 1.45, -2.12, 1.85], ["P", 1.44, -0.01, 3.0], ["P", 1.6, -0.07, -3.17], ["Al", -2.65, -2.0, 1.7], ["Al", -2.65, 2.02, 1.75], ["In", -0.59, 3.68, -1.14], ["P", 3.37, 2.03, 0.4], ["P", 3.34, -2.07, 0.43], ["In", -0.64, -3.75, -1.13], ["P", -2.68, -0.01, 3.0], ["P", -2.87, -0.07, -3.1]], "-2": [["P", -0.25, 1.0, -1.52], ["Al", -0.04, -1.49, -1.44], ["In", 1.79, 0.57, 1.17], ["In", -1.8, 0.52, 1.22], ["P", -0.11, -3.56, -0.35], ["Al", -0.05, 3.18, -1.86], ["P", 1.98, -1.4, -2.83], ["P", 2.01, -1.34, 2.88], ["P", -2.03, -1.44, -2.85], ["P", -2.06, -1.41, 2.91], ["In", 1.88, -3.18, 1.13], ["P", -3.94, 0.67, -0.29], ["P", 3.94, 0.67, -0.31], ["In", -2.03, -3.38, 1.29], ["P", 2.01, 2.58, 2.75], ["P", -1.99, 2.61, 2.78]]}}}, "notes": {"on all the methods": ["Charges from +3 to −3 were calculated, in a supercell of 48 atoms whose images lie 10.6 Å apart. There, at one mean-value k-point, away from Γ, VASP relaxed 242 defect structures with PBEsol, and then, with r²SCAN, the best at each charge that the defect held. A relaxation stops, often at its first step in the second functional, once it is predicted to gain under 4 meV more in the first or 8 meV in the second (16 after its first step), and that gain is counted. One that runs out of steps may have up to 50 meV left. The size correction (after Kumagai and Oba) uses a static permittivity of 10.9 to 11.0 by axis. Of the structures in PBEsol, 144 began from random places, at charges of +3, +2, +1, 0, −1 and −2, and five of these came to no usable end. An earlier best structure at each such charge was also relaxed further in PBEsol, towards a tolerance of 0.2 meV. Where PBEsol left other forms near the best there, the lowest few were relaxed in r²SCAN too. Last, ten in PBEsol began from the best structure of a nearby charge. That stage, with its finds carried to nearby charges, lowered the first supercell's own state by 0.14 eV at +2. Since the first supercell's size can decide between close structures, three more of them, at charges of +1, 0 and −2, were relaxed in r²SCAN in a larger one too. So were two that came of relaxing a winner's structure at a nearby charge in the first supercell, at charges of −1 and −3. For the charge −2 such a structure lies 0.24 eV (10% of HSE06's gap) below the earlier choice there, and 0.07 eV below it in the first supercell. It takes that one's place in both cells. A structure that was replaced didn't go on to the hybrids, in which it could be the lower.", "At a charge of +1 at least one starting structure didn't settle, or moved atoms too far out for this cell, and is left out. That near the conduction-band bottom, and at so high a charge, (−1/−2) may not lie in the gap at all, given the error of the correction for the cell's size.", "Only its likeliest places and some random ones were calculated, so a lower one may have been missed.", "A guest that takes a host atom's site, and leaves that atom between the others, can count as this defect too, but the search often misses such forms. The values aren't compared with those of the two as separate defects, which may cost less.", "Only the nearest neighbours are listed, so longer bonds may be left out.", "Every value leaves out spin–orbit coupling, which in r²SCAN narrows the host's gap by 0.05 eV (3%).", "The host was relaxed with its symmetry kept. On a coarser k-mesh that both codes took, VASP's gap with the supercell's PAW files differs from our DFT code's in HSE06 by +0.003 eV (+0.1%), and in DD-RSH-CAM by +0.011 eV (+0.5%).", "DD-RSH-CAM's share of exact exchange comes from the electronic permittivity in r²SCAN, and wasn't made self-consistent. Fitted to the screening in the random-phase approximation on r²SCAN's bands, its inverse range is 1.22 Å⁻¹.", "The search can still miss a lower structure. In 91 settled defects of a random sample, twelve further random starting structures at each charge that they held lowered the least energy at some Fermi level by over 0.1 eV in 11, in r²SCAN's first supercell. The median of those falls was 0.4 eV (17% of the gap), and the largest 1.9 eV. Counting unstable charges too, 27 of 424 states fell by over 0.1 eV. This record's search had one more round than was tested there, and how often that still misses a structure wasn't measured.", "At a charge of +2, the search's last stage replaced its earlier state, for a gain of under 0.5 eV. That earlier state could still be the lower in a larger supercell or a hybrid.", "To scale any error here, 0.1 eV is 4.4% of this crystal's gap in HSE06. The tests and other runs of ours that the methods' notes cite mostly used earlier builds of the programs."], "on r²SCAN": ["Aligned by the mean electrostatic potential, HSE06's valence-band top lies 0.27 eV below r²SCAN's, and its conduction-band bottom 0.08 eV above r²SCAN's, whose gap is 1.92 eV with the supercell's settings. Unless it is said below, a deep level stays put while those edges move, so its depth changes by that edge's shift.", "With r²SCAN, VASP also relaxed the states that are stable or nearly so in a larger supercell, of 96 atoms whose images lie 13.9 Å apart, and corrected them likewise. That changed their energies by 0.00 eV at +3, 0.00 eV at +2, +0.06 eV at +1, +0.06 eV at 0, +0.16 eV at −1 and −0.11 eV at −2. The results include those changes, while the structures and the relaxation that follows a capture are the first cell's. Any other charge takes the change of the nearest one that was repeated, or of that one's earlier structure where the larger cell chose another. Counting from the valence-band top, and with the structures that the larger cell chose, the first cell alone gave (+3/+1) at 0.42 eV; (+1/0) at 1.46 eV; (0/−1) at 1.68 eV. A still larger cell might move (0/−1) and (−1/−2) by up to as much again, either way.", "The level (+3/+1) takes more than one electron at once, but there the charge +2 lies 0.08 eV higher, so near that a negative U isn't shown.", "At a charge of +3, it has 3 P at 1.95 to 1.98 Å. At a charge of +1, it has 2 P at 1.87 Å and 1 In at 2.17 Å, and one In atom has moved 0.9 Å away from it. At a charge of 0, with one unpaired electron and 64% of the atoms' spin on one B, it has 2 P at 1.89 Å and 1 In at 2.15 Å, and one In atom has moved 0.9 Å away from it. At a charge of −1, it has 2 P at 1.94 Å and 1 In at 2.20 Å, and one In atom has moved 1.2 Å towards it. At a charge of −2, with one unpaired electron and 47% of the atoms' spin on one P, it has 1 P at 1.84 Å, 1 Al at 2.07 Å and 2 In at 2.21 to 2.24 Å, and one P atom has moved 1.3 Å away from it.", "At a charge of −3 it or the atoms near it can rearrange, but the best such structure that was found misses being stable by 0.55 eV where it comes nearest: it has 2 P at 1.92 Å and 1 In at 2.28 Å, and 2 In atoms have moved 1.1 to 1.3 Å off their sites.", "These energies put the crystal 14 meV per atom above its competing phases of other formulas, which is within the functional's error, so it is taken as level with them, which narrows the chemical potentials' range or fixes them. From its element at 0 K, whatever else that would form, it costs 0.25 eV less.", "At a charge of 0 the defect can capture a hole from the valence-band top, which frees 1.45 eV. The atoms then move, by 2.5 amu^½ Å in mass-weighted distance, and give 0.33 eV to phonons, so the emission peaks at 1.12 eV. Of that relaxation, 0.06 eV is the correction for the cell's size, mostly for the ions' polarisation beyond it. The motion and its forces are only those within the cell. By the forces that set off that motion, the phonons' mean energy is 39 meV, and so the Huang–Rhys factor is 8.3. That makes the band 0.27 eV wide at half its height in the cold, and 0.33 eV at 300 K. The two states' parabolas cross 0.97 eV up, which is the classical barrier to capture without light. Any error in HSE06's gap passes into these energies. Stiff modes rule the phonons' mean energy, so the Huang–Rhys factor is a lower bound. In our tests of an earlier version of this method in GaN, emission peaks were 0.15 to 0.9 eV too low, or 4 to 26% of its gap.", "The chemical potentials rest on energies at 0 K in r²SCAN, by our DFT code, of the elements, the host and any competing phases, each relaxed within its symmetry and searched for lower magnetic states in small cells. Those phases were picked from lists of known and predicted crystals by earlier calculations and learned potentials' estimates, so one may have been missed. Unmeasured cells that seem to be only the host with a little of the guest weren't counted."], "on HSE06": ["Our DFT code then relaxed the perfect cell and seven of the defect's structures in HSE06, on the same lattice. The perfect cell's atoms hardly moved. The valence-band top and the gap of 2.27 eV are HSE06's by our DFT code for the crystal's own cell, whose atoms were relaxed likewise, but on a k-mesh and with its symmetry kept. That hardly changed the gap.", "At each structure's end our DFT code searched for a lower electronic state, with the net spin free. The atoms were held in that search, so it can miss a state that is lower only once they have moved. For the states that count it found none more than 0.03 eV lower.", "With r²SCAN, VASP also relaxed the states that are stable or nearly so in a larger supercell, of 96 atoms whose images lie 13.9 Å apart, and corrected them likewise. That changed their energies by 0.00 eV at +3, 0.00 eV at +2, +0.06 eV at +1, +0.06 eV at 0, +0.16 eV at −1 and −0.11 eV at −2. HSE06 wasn't run in that cell, and its energies at those charges are given the same changes. A still larger cell might move a level by up to as much again, either way. Any other charge takes the change of the nearest one that was repeated, or of that one's earlier structure where the larger cell chose another.", "As the Fermi level rises through the gap, the defect's charge goes from +3 to +1, then 0, then −1, then −2. (+3/+1) lies 0.45 eV above the valence-band top and 1.82 eV below the conduction-band bottom. It takes more than one electron at once (negative U), and there the charge +2 lies 0.14 eV higher. (+1/0) lies 1.49 eV above the valence-band top and 0.78 eV below the conduction-band bottom. (0/−1) lies 1.67 eV above the valence-band top and 0.60 eV below the conduction-band bottom. (−1/−2) lies 2.26 eV above the valence-band top and 0.01 eV below the conduction-band bottom.", "Counting from the valence-band top, the study from r²SCAN's energies, in the same gap, has (+3/+1) at 0.45 eV; (+1/0) at 1.45 eV; (0/−1) at 1.78 eV; (−1/−2) at 2.16 eV.", "At a charge of +3, it has 3 P at 1.95 to 1.98 Å. At a charge of +1, it has 2 P at 1.88 Å and 1 In at 2.16 Å, and one In atom has moved 0.9 Å away from it. At a charge of 0, with one unpaired electron and 38% of the atoms' spin on one B, it has 2 P at 1.89 Å and 1 In at 2.14 Å, and one In atom has moved 0.9 Å away from it. At a charge of −1, it has 2 P at 1.94 Å and 1 In at 2.19 Å, and one In atom has moved 1.2 Å towards it. At a charge of −2, with one unpaired electron and 42% of the atoms' spin on one P, it has 1 P at 1.84 Å, 1 Al at 2.07 Å and 2 In at 2.21 to 2.23 Å, and one P atom has moved 1.3 Å away from it.", "At a charge of −3 it can rearrange, but the best such structure that was found misses being stable by 0.45 eV where it comes nearest: it has 2 P at 1.92 Å and 1 In at 2.26 Å, and 2 In atoms have moved 1.1 to 1.3 Å off their sites.", "The defect's own relaxation in HSE06 gained 0.02 eV at +3, 0.01 eV at +2, 0.01 eV at +1, 0.01 eV at 0, 0.02 eV at −1, 0.01 eV at −2 and 0.03 eV at −3.", "At a charge of 0 the defect can capture a hole from the valence-band top, which frees 1.49 eV. The atoms then move, by 2.4 amu^½ Å in mass-weighted distance, and give 0.33 eV to phonons, so the emission peaks at 1.16 eV. Of that relaxation, 0.06 eV is the correction for the cell's size, mostly for the ions' polarisation beyond it. The motion and its forces are only those within the cell. By the forces that set off that motion, the phonons' mean energy is 39 meV, and so the Huang–Rhys factor is 8.4. That makes the band 0.27 eV wide at half its height in the cold, and 0.34 eV at 300 K. The two states' parabolas cross 1.0 eV up, which is the classical barrier to capture without light. Any error in HSE06's gap passes into these energies. Stiff modes rule the phonons' mean energy, so the Huang–Rhys factor is a lower bound. This hybrid's light, as it's calculated here, wasn't checked against measurement.", "The charge 0 is stable by only 0.09 eV, which is within this method's error, so it may not be stable at all.", "The search can miss holes that are trapped on separate anions, and the hybrid was given a further start for them only where its notes say so, on one choice of atoms. So a state with several holes may lie lower than any here, by some tenths of an eV or more, which would move or add levels on the valence band's side."], "on DD-RSH-CAM": ["Our DFT code then relaxed the perfect cell and seven of the defect's structures in DD-RSH-CAM, on the same lattice. The perfect cell's atoms moved by up to 0.01 Å, which gained 0.00 eV, and the defect's structures were given the same moves beforehand. The valence-band top and the gap of 2.38 eV are DD-RSH-CAM's by our DFT code for the crystal's own cell, whose atoms were relaxed likewise, but on a k-mesh and with its symmetry kept. That hardly changed the gap. DD-RSH-CAM's share of exact exchange falls from 100% at short range to 12% at long range, which is the inverse of the crystal's electronic permittivity, and is half way between at 0.4 Å.", "At each structure's end our DFT code searched for a lower electronic state, with the net spin free. The atoms were held in that search, so it can miss a state that is lower only once they have moved. For the states that count it found none more than 0.03 eV lower.", "With r²SCAN, VASP also relaxed the states that are stable or nearly so in a larger supercell, of 96 atoms whose images lie 13.9 Å apart, and corrected them likewise. That changed their energies by 0.00 eV at +3, 0.00 eV at +2, +0.06 eV at +1, +0.06 eV at 0, +0.16 eV at −1 and −0.11 eV at −2. DD-RSH-CAM wasn't run in that cell, and its energies at those charges are given the same changes. A still larger cell might move a level by up to as much again, either way. Any other charge takes the change of the nearest one that was repeated, or of that one's earlier structure where the larger cell chose another.", "As the Fermi level rises through the gap, the defect's charge goes from +3 to +1, then 0, then −1, then −2. (+3/+1) lies 0.55 eV above the valence-band top and 1.83 eV below the conduction-band bottom. It takes more than one electron at once, but there the charge +2 lies 0.07 eV higher, so near that a negative U isn't shown. (+1/0) lies 1.56 eV above the valence-band top and 0.81 eV below the conduction-band bottom. (0/−1) lies 1.74 eV above the valence-band top and 0.63 eV below the conduction-band bottom. (−1/−2) lies 2.31 eV above the valence-band top and 0.06 eV below the conduction-band bottom.", "Counting from the valence-band top, the study from r²SCAN's energies, in HSE06's gap of 2.3 eV, has (+3/+1) at 0.45 eV; (+1/0) at 1.45 eV; (0/−1) at 1.78 eV; (−1/−2) at 2.16 eV. That puts (+3/+1) 1.82 eV, (+1/0) 0.81 eV, (0/−1) 0.48 eV and (−1/−2) 0.10 eV below HSE06's conduction-band bottom.", "At a charge of +3, it has 3 P at 1.95 to 1.97 Å. At a charge of +1, it has 2 P at 1.88 Å and 1 In at 2.17 Å, and one In atom has moved 1.0 Å away from it. At a charge of 0, with one unpaired electron and 37% of the atoms' spin on one B, it has 2 P at 1.89 Å and 1 In at 2.15 Å, and one In atom has moved 0.9 Å away from it. At a charge of −1, it has 2 P at 1.94 Å and 1 In at 2.20 Å, and one In atom has moved 1.2 Å towards it. At a charge of −2, with one unpaired electron and 41% of the atoms' spin on one P, it has 1 P at 1.84 Å, 1 Al at 2.07 Å and 2 In at 2.21 to 2.24 Å, and one P atom has moved 1.3 Å away from it.", "At a charge of −3 it can rearrange, but the best such structure that was found misses being stable by 0.43 eV where it comes nearest: it has 2 P at 1.92 Å and 1 In at 2.27 Å, and 2 In atoms have moved 1.1 to 1.3 Å off their sites.", "The defect's own relaxation in DD-RSH-CAM gained 0.01 eV at +3, 0.01 eV at +2, 0.01 eV at +1, 0.01 eV at 0, 0.02 eV at −1, 0.01 eV at −2 and 0.02 eV at −3.", "At a charge of 0 the defect can capture a hole from the valence-band top, which frees 1.56 eV. The atoms then move, by 2.5 amu^½ Å in mass-weighted distance, and give 0.33 eV to phonons, so the emission peaks at 1.23 eV. Of that relaxation, 0.06 eV is the correction for the cell's size, mostly for the ions' polarisation beyond it. The motion and its forces are only those within the cell. By the forces that set off that motion, the phonons' mean energy is 39 meV, and so the Huang–Rhys factor is 8.4. That makes the band 0.27 eV wide at half its height in the cold, and 0.33 eV at 300 K. The two states' parabolas cross 1.2 eV up, which is the classical barrier to capture without light. Any error in DD-RSH-CAM's gap passes into these energies. Stiff modes rule the phonons' mean energy, so the Huang–Rhys factor is a lower bound. This hybrid's light, as it's calculated here, wasn't checked against measurement.", "The charge 0 is stable by only 0.09 eV, which is within this method's error, so it may not be stable at all.", "The search can miss holes that are trapped on separate anions, and the hybrid was given a further start for them only where its notes say so, on one choice of atoms. So a state with several holes may lie lower than any here, by some tenths of an eV or more, which would move or add levels on the valence band's side."]}, "run_times": ["HSE06 single point, with a search for lower states, in our DFT code, 2 runs (48 to 49 atoms): 32 to 66 s each on 8 vCPUs (AMD EPYC, Intel Xeon).", "HSE06 relaxation, with a search for lower states, in our DFT code, 9 runs (48 to 49 atoms): 31 to 195 s each on 8 vCPUs (AMD EPYC, Intel Xeon).", "HSE06 band edges of the host in our DFT code (4 atoms): 3 s on 16 vCPUs (AMD EPYC).", "HSE06 relaxation of the host's own cell in our DFT code (4 atoms): 10 s on 8 vCPUs (Intel Xeon).", "HSE06 band edges of the host in our DFT code (4 atoms): 5 s on 8 vCPUs (AMD EPYC).", "DD-RSH-CAM single point, with a search for lower states, in our DFT code, 2 runs (48 to 49 atoms): 48 to 85 s each on 8 vCPUs (AMD EPYC).", "DD-RSH-CAM relaxation, with a search for lower states, in our DFT code, 9 runs (48 to 49 atoms): 56 to 658 s each on 8 vCPUs (AMD EPYC, Intel Xeon).", "DD-RSH-CAM band edges of the host in our DFT code (4 atoms): 5 s on 16 vCPUs (AMD EPYC).", "DD-RSH-CAM relaxation of the host's own cell in our DFT code (4 atoms): 28 s on 8 vCPUs (Intel Xeon).", "DD-RSH-CAM band edges of the host in our DFT code (4 atoms): 12 s on 8 vCPUs (Intel Xeon).", "HSE06 single point of a reference in our DFT code (12 atoms): 18 s on 8 vCPUs (AMD EPYC).", "r²SCAN single point, with a search for lower states, in our DFT code, 6 runs (48 to 49 atoms): 34 to 74 s each on 8 vCPUs (AMD EPYC, Intel Xeon).", "r²SCAN single point of a reference in our DFT code (12 atoms): 5 s on 8 vCPUs (AMD EPYC).", "G₀W₀ of the host in our DFT code (4 atoms): 7 s on 16 vCPUs (AMD EPYC).", "G₀W₀ of a doped supercell in our DFT code, 3 runs (49 atoms): 39 to 53 s each on 16 vCPUs (AMD EPYC)."]}